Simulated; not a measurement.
{"formula": "MgSnAsP", "space_group": "I2_12_12_1", "property": "lattice thermal conductivity", "of": {"temperature_K": 600}, "method": {"name": "the phonons' Boltzmann equation with three-phonon, four-phonon and isotope scattering, and wave-like tunnelling between branches, on forces from r²SCAN+rVV10", "program": "The DFT code, phono3py 4.13 and FourPhonon 1.3, with our own scripts for the force constants", "known_error": "In our test of r²SCAN near 300 K on 44 crystals that are bonded in three dimensions, it lay typically 13% above single crystals' measured values and 50% above polycrystals', and one in ten was off by a factor of 2."}, "notes": ["As and P are ordered here on sites with like surroundings, over which a real sample may mix them at random. The conductivity is the ordered model's. Scattering by disorder is left out, so the disordered alloy's may be several times lower, above all where it mixes unlike masses.", "The conductivity is a mean over directions, for the perfect lattice as it is at 0 K, whether or not that survives to this temperature.", "The force constants were fitted to the forces in 178 randomly displaced supercells, with Born charges found by perturbation theory with r²SCAN.", "The strongest bonds set the cubic forces' share, which says little of a loosely held atom.", "The carriers' medians are weighted by the heat that each mode carries, and that of the free path needn't be the product of the other two. These medians follow whichever modes still carry the heat, so more scattering can raise them.", "Branches are counted from the lowest at each wavevector.", "The phonons' mesh has 1,210 wavevectors, and a listed mode's share of the heat is that of all its equivalent wavevectors together. The modes nearest Γ also stand for the longer waves that the mesh misses, so their shares, and those of the lowest frequencies, depend on the mesh. The four-phonon rates are sampled at random, so the lifetime and share of a mode that is scattered mostly that way can be far off.", "Tunnelling between branches is in the conductivity, and is left out of the shares of the heat and of the medians.", "The grains' walls are taken to scatter every phonon.", "Wavevectors q are in the reciprocal axes of the conventional cell.", "The values leave out spin–orbit coupling.", "The remaining notes are on the crystal's structure and ground state.", "The gap in r²SCAN+rVV10 is typically 20 to 30% too narrow, by our tests."], "structure": {"cell": {"a": 5.934, "b": 6.011, "c": 11.674}, "sites": [["Mg", "4c", 0, 0.25, 0.1169], ["Sn", "4c", 0, 0.25, 0.6235], ["As", "4a", 0.7562, 0, 0.25], ["P", "4b", 0.25, 0.9916, 0]], "relaxed_in": "r²SCAN+rVV10", "starting_structure": "a calculated one from the Open Quantum Materials Database"}, "values": {"conductivity_W_per_m_K": 5.7, "conductivity_by_axis_W_per_m_K": {"a": 5.5, "b": 5.7, "c": 5.9}, "isotopically_pure_conductivity_W_per_m_K": 5.8, "conductivity_in_100_nm_grains_W_per_m_K": 3.0, "frequency_below_which_heat_is_carried_in_100_nm_grains_cm-1": {"50%": 50, "90%": 137}, "percent_of_heat_by_the_lowest_three_branches_in_100_nm_grains": 71, "lattice_thermal_diffusivity_mm2_per_s": 3.7, "isochoric_heat_capacity_MJ_per_m3_K": 1.55, "heat_carriers": {"median_free_path_nm": 90, "median_speed_km_per_s": 2.4, "median_lifetime_ps": 36, "percent_of_heat_capacity_that_carries_half_the_heat": 0.81}, "frequency_below_which_heat_is_carried_cm-1": {"50%": 39, "90%": 94}, "percent_of_heat_by_frequency_cm-1": {"0 to 20": 15, "20 to 40": 36, "40 to 60": 30, "60 to 80": 7, "80 to 100": 4, "100 to 120": 2, "120 to 140": 2, "140 to 160": 2, "over 160": 3}, "percent_of_heat_by_branch": {"1": 31, "2": 31, "3": 22, "4": 2, "5": 2, "6": 1, "7 to 24": 10}, "modes_that_carry_the_most_heat": [{"branch": 3, "at": "q = (0, 1/11, 0)", "equivalent_wavevectors": 2, "frequency_cm-1": 23, "speed_km_per_s": 4.6, "lifetime_ps": 100, "percent_of_heat": 2.2}, {"branch": 3, "at": "q = (1/11, 1/11, 1/5)", "equivalent_wavevectors": 8, "frequency_cm-1": 47, "speed_km_per_s": 4.5, "lifetime_ps": 30, "percent_of_heat": 2.1}, {"branch": 3, "at": "q = (0, 0, 1/5)", "equivalent_wavevectors": 2, "frequency_cm-1": 25, "speed_km_per_s": 4.4, "lifetime_ps": 83, "percent_of_heat": 1.9}, {"branch": 3, "at": "q = (1/11, 1/11, 0)", "equivalent_wavevectors": 4, "frequency_cm-1": 35, "speed_km_per_s": 4.5, "lifetime_ps": 52, "percent_of_heat": 1.9}, {"branch": 3, "at": "q = (1/11, 0, 0)", "equivalent_wavevectors": 2, "frequency_cm-1": 23, "speed_km_per_s": 4.3, "lifetime_ps": 98, "percent_of_heat": 1.9}, {"branch": 2, "at": "q = (0, 1/11, 0)", "equivalent_wavevectors": 2, "frequency_cm-1": 15, "speed_km_per_s": 2.9, "lifetime_ps": 210, "percent_of_heat": 1.9}, {"branch": 3, "at": "q = (0, 1/11, 1/5)", "equivalent_wavevectors": 4, "frequency_cm-1": 38, "speed_km_per_s": 4.7, "lifetime_ps": 44, "percent_of_heat": 1.8}, {"branch": 2, "at": "q = (1/11, 0, 0)", "equivalent_wavevectors": 2, "frequency_cm-1": 15, "speed_km_per_s": 2.8, "lifetime_ps": 220, "percent_of_heat": 1.8}], "heat_capacity_weighted_anharmonic_linewidth_percent_of_frequency": 2.0, "cubic_forces_at_classical_thermal_displacements_percent_of_harmonic": 26, "four_phonon_percent_of_heat_carrying_phonons_scattering": 17, "tunnelling_percent_of_conductivity": 2}, "ground_state": {"method": "r²SCAN+rVV10", "program": "dft", "energy_above_hull_meV_per_atom": 3, "magnetic_order": "none"}, "notes_on_the_results": {"notes": ["The conductivity would be 21% higher without four-phonon scattering, and unchanged in the relaxation-time approximation.", "Our own correction for the longest sound waves, which phono3py's mesh samples poorly, gives 13% of the conductivity.", "Tunnelling isn't calculated again for the mean values without four-phonon scattering, with one isotope of each element and in grains, but is held at 0.13 W/(m K).", "By the fitted force constants, the lowest optical mode at Γ is 76 cm⁻¹, with 53% of its kinetic energy on Sn, 19% on As, 16% on P and 12% on Mg; and the lowest mode of the waves that double the cell, at q = (1/2, 1/2, 0), is 49 cm⁻¹, with 55% of its kinetic energy on Sn and 37% on As.", "A separate calculation of its harmonic spectrum, by frozen waves, found no imaginary mode at its own wavevectors."]}, "run_times": {"this_property": ["Drawing of randomly displaced supercells: 1 s on 4 vCPUs (AMD EPYC).", "r²SCAN+rVV10 single point, 144 runs: from 6 s (32 atoms, 2×2×2 k-mesh) to 21 s (40 atoms, 9 k-points) on 16 vCPUs, summing to 26 min.", "r²SCAN+rVV10 single point, 38 runs (24 atoms): from 11 s to 23 s (both of those: 12 k-points) on 4 vCPUs (AMD EPYC), summing to 10 min.", "r²SCAN DFPT permittivity and Born charges with their ground state (8 atoms, 135 k-points, 540-point k-mesh for the density and further k-points of its own for the field's response): 61 s on 16 vCPUs (AMD EPYC).", "phono3py and FourPhonon, phonon Boltzmann transport with three-phonon scattering and randomly sampled four-phonon processes, after a fit of force constants to given forces (8 atoms, 1,210 three-phonon q-points): 4.0 min on 16 vCPUs (Intel Xeon).", "Together these used 8.9 vCPU-hours."]}}